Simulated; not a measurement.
{"formula": "Cs2HgBr", "space_group": "Cmcm", "property": "Bader charges", "method": {"name": "r²SCAN+rVV10, with Bader's analysis of the density", "program": "our DFT code", "known_error": "In our tests on over 100 crystals, our DFT code's and VASP's mean charges of an element differed by 0.01 e in the median, and by about 0.3 e at most, in perchlorates, where our DFT code's match a calculation with all the electrons."}, "notes": ["Sites are numbered by element in the order of the structure's list, and are given only where an element's atoms differ by 0.05 e or more.", "A Bader charge is not an oxidation state: in a salt it's usually smaller, and in an alloy it also counts how the atoms share the space.", "Our own script averages the atoms' charges, and gives any maximum of the density on a bond between two like atoms of a non-metal or metalloid to those atoms.", "Electrons between the atoms, as in an electride, count as an atom's unless the density has a maximum there.", "The values leave out spin–orbit coupling."], "values": {"mean_charges_e": {"Cs": 0.73, "Hg": -0.61, "Br": -0.85}, "charges_of_unlike_sites_e": {"Cs1": 0.65, "Cs2": 0.81}, "mean_basin_volumes_Å3": {"Cs": 45.5, "Hg": 48.2, "Br": 49.6}}, "structure": {"cell": {"a": 5.207, "b": 29.098, "c": 5.078}, "sites": [["Cs", "4c", 0, 0.07, 0.25], ["Cs", "4c", 0, 0.3156, 0.25], ["Hg", "4c", 0, 0.4725, 0.25], ["Br", "4c", 0, 0.1931, 0.25]], "relaxed_in": "r²SCAN+rVV10", "starting_structure": "a calculated one from the Alexandria database"}, "ground_state": {"method": "r²SCAN+rVV10", "program": "our DFT code", "energy_above_hull_meV_per_atom": 53, "magnetic_order": "none"}, "run_times": {"this_property": ["Our DFT code, r²SCAN+rVV10 single point with Bader charges (8 atoms, 240 k-points): 9 s on 16 vCPUs (AMD EPYC)."]}}